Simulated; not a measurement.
{"formula": "C8H7KS2", "space_group": "P2_1/c", "property": "band gap", "method": {"name": "HSE06, without phonons or spin–orbit coupling, but for the values that name the coupling", "program": "dft", "known_error": "In our tests on 150 semiconductors to which it gave 1 to 4 eV, HSE06 missed the measured gap by 0.3 eV on average, and was up to about 1 eV too narrow in ionic ones."}, "notes": ["HSE06's band edges were sought on its k-mesh, at points where the ground state's bands lie at or near their edges, and where its own levels pointed to a narrower gap. So a place that symmetry doesn't fix is usually taken from those bands, and is only rough.", "Coordinates of k are in the reciprocal axes of the conventional cell."], "values": {"band_gap_eV": 2.74, "gap_type": "indirect, but nearly direct", "valence_top_at": "zone-boundary point k = (0.5, 0, 0)", "conduction_bottom_at": "near k = (0, 0.22, 0)", "least_direct_gap_eV": 2.77, "least_direct_gap_at": "Γ", "band_gap_with_spin_orbit_eV": 2.74}, "structure": {"cell": {"a": 11.202, "b": 6.47, "c": 12.502, "beta": 97.04}, "sites": [["K", "4e", 0.0411, 0.1868, 0.3978], ["C", "4e", 0.1712, 0.6809, 0.4263], ["C", "4e", 0.2244, 0.0747, 0.7883], ["C", "4e", 0.2476, 0.513, 0.3913], ["C", "4e", 0.2883, 0.2446, 0.7591], ["C", "4e", 0.3421, 0.0711, 0.962], ["C", "4e", 0.3789, 0.1666, 0.3314], ["C", "4e", 0.4057, 0.2411, 0.9326], ["C", "4e", 0.4455, -0.0208, 0.302], ["H", "4e", 0.1548, 0.491, 0.2308], ["H", "4e", 0.268, 0.1916, 0.1786], ["H", "4e", 0.3633, 0.0016, 0.0409], ["H", "4e", 0.4064, 0.6604, 0.8332], ["H", "4e", 0.4414, -0.039, 0.215], ["H", "4e", 0.478, 0.1957, 0.4888], ["H", "4e", 0.4602, 0.4863, 0.1635], ["S", "4e", 0.0252, 0.6937, 0.3665], ["S", "4e", 0.2276, 0.6565, 0.0251]], "relaxed_in": "r²SCAN+rVV10", "starting_structure": "a measured one from the Crystallography Open Database"}, "ground_state": {"method": "r²SCAN+rVV10", "program": "dft", "energy_above_hull_meV_per_atom": 136, "band_gap_eV": 1.94, "magnetic_order": "none"}, "notes_on_the_results": {"notes": ["Spin–orbit coupling doesn't change the gap in r²SCAN on this structure, and so is taken not to change HSE06's.", "The remaining notes are on the crystal's structure and ground state.", "Its volume ends 7% smaller than in the measured structure from which it began. The calculation leaves out thermal and zero-point expansion."]}, "run_times": {"this_property": ["HSE06 single point with band energies (72 atoms, 12 k-points, bands at 7 k-points): 46 s on 32 vCPUs (AMD EPYC).", "r²SCAN single point, 2 runs (72 atoms): 9 s (12 k-points) and 21 s (48 k-points) on 16 vCPUs (AMD EPYC).", "r²SCAN single point with band energies, 3 runs (72 atoms, 12 k-points): from 14 s (bands at 10 k-points) to 23 s (bands at 48 k-points) on 16 vCPUs (AMD EPYC), summing to 57 s.", "r²SCAN+SOC single point with band energies (72 atoms, 12 k-points, with a search for the band edges over many further k-points): 35 s on 16 vCPUs (AMD EPYC).", "Together these used 57 vCPU-minutes.", "Of these, the runs added for a study of the band edges with spin–orbit coupling (methods run: r²SCAN, r²SCAN+SOC) used 33 vCPU-minutes.", "A calculation may also rest on runs that weren't added for it."]}}